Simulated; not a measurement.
{"formula": "C12H26S2", "space_group": "P-1", "property": "band gap", "method": {"name": "HSE06, without phonons or spin–orbit coupling, but for the values that name the coupling", "program": "dft", "known_error": "In our tests on crystals of molecules or rare-gas atoms, HSE06's gap was 2 to 4.6 eV narrower than our G₀W₀'s and 3.8 narrower than one measured band gap, though 0.3 above one edge of absorption."}, "notes": ["Coordinates of k are in the reciprocal axes of the conventional cell."], "structure": {"cell": {"a": 3.969, "b": 5.205, "c": 15.419, "alpha": 85.18, "beta": 87.43, "gamma": 87.89}, "sites": [["C", "2i", 0.0358, 0.4442, 0.2156], ["C", "2i", 0.0713, 0.3038, 0.7456], ["C", "2i", 0.1743, 0.4918, 0.1224], ["C", "2i", 0.2143, 0.3427, 0.6523], ["C", "2i", 0.3092, 0.09, 0.6129], ["C", "2i", 0.4538, 0.1265, 0.5197], ["H", "2i", 0.0177, 0.4191, 0.9203], ["H", "2i", 0.029, 0.452, 0.6118], ["H", "2i", 0.1464, 0.8209, 0.2522], ["H", "2i", 0.1782, 0.6837, 0.7827], ["H", "2i", 0.0689, 0.0705, 0.0805], ["H", "2i", 0.0866, 0.9704, 0.6149], ["H", "2i", 0.2283, 0.3414, 0.2553], ["H", "2i", 0.2586, 0.198, 0.7864], ["H", "2i", 0.2704, 0.2373, 0.479], ["H", "2i", 0.3836, 0.6235, 0.1186], ["H", "2i", 0.4361, 0.4631, 0.6501], ["H", "2i", 0.3227, 0.7549, 0.4823], ["H", "2i", 0.4931, -0.0198, 0.6538], ["S", "2i", 0.3527, 0.206, 0.0747]], "relaxed_in": "r²SCAN+rVV10", "starting_structure": "a measured one from the Crystallography Open Database"}, "values": {"band_gap_eV": 5.66, "gap_type": "indirect", "valence_top_at": "zone-boundary point k = (0.5, 0.5, 0)", "conduction_bottom_at": "Γ", "least_direct_gap_eV": 5.85, "least_direct_gap_at": "zone-boundary point k = (0.5, 0, 0.5)", "band_gap_with_spin_orbit_eV": 5.66}, "ground_state": {"method": "r²SCAN+rVV10", "program": "dft", "energy_above_hull_meV_per_atom": 40, "band_gap_eV": 4.67, "magnetic_order": "none"}, "notes_on_the_results": {"notes": ["Spin–orbit coupling doesn't change the gap in r²SCAN on this structure, and so is taken not to change HSE06's.", "The remaining notes are on the crystal's structure and ground state.", "Its volume ends 11% smaller than in the measured structure from which it began. The calculation leaves out thermal and zero-point expansion."]}, "run_times": {"this_property": ["HSE06 single point with band energies (40 atoms, 18 k-points, bands at 7 k-points): 16 s on 16 vCPUs (AMD EPYC).", "r²SCAN single point, 2 runs (40 atoms): 6 s (32 k-points) and 9 s (120 k-points) on 16 vCPUs (AMD EPYC).", "r²SCAN single point with band energies, 2 runs (40 atoms, 32 k-points): 9 s (bands at 52 k-points) and 12 s (bands at 107 k-points) on 16 vCPUs (AMD EPYC).", "r²SCAN+SOC single point with band energies (40 atoms, 32 k-points, with a search for the band edges over many further k-points): 14 s on 16 vCPUs (AMD EPYC).", "Together these used 18 vCPU-minutes.", "Of these, the runs added for a study of the band edges with spin–orbit coupling (methods run: r²SCAN, r²SCAN+SOC) used 13 vCPU-minutes.", "A calculation may also rest on runs that weren't added for it."]}}